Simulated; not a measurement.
{"formula": "MgCoRhGa", "space_group": "F-43m", "property": "magnetic ground state among collinear orders", "method": {"name": "r²SCAN", "program": "dft", "known_error": "On metals of V to Ni other than oxides and halides in our tests, it told rightly whether a magnet has a net moment or is an antiferromagnet in 82 of 96, made strong magnets' net moments 14% too large on average, and gave moments to 13 of 22 that have no magnetic order."}, "notes": ["The moments are spins alone, and a site's is that within a sphere whose radius is about 0.4 of its atom's shortest bond.", "r²SCAN puts the magnetic metals Cr, Fe and Co too low in energy beside many of their compounds, so one that has been made can seem unstable, most of all where that element is among its competing phases.", "r²SCAN can give a metal moments that are too large, or that the real one lacks, and can choose the wrong order."], "caution": "Some of these results are doubtful; see the notes after them.", "values": {"magnetic_order": "antiferromagnetic", "kind_of_order_is_decided_in_this_method": true, "net_moment_μB_per_formula_unit": 0.0, "site_moments_μB": {"Co": [1.34, -1.34]}, "list_of_orders": [{"order": "the ground state's order (spins opposed in half of the Co–Co pairs at 4.22 Å and all at 5.96 Å)", "energy_meV_per_magnetic_atom": -129}, {"order": "spins opposed in 2/3 of the Co–Co pairs at 4.22 Å and 1/3 at 5.96 Å", "energy_meV_per_magnetic_atom": -6.1}, {"order": "parallel spins (0.8 μB on Co)", "energy_meV_per_magnetic_atom": 0}, {"order": "no moments", "energy_meV_per_magnetic_atom": 26}]}, "structure": {"cell": {"a": 5.993}, "sites": [["Mg", "4a", 0, 0, 0], ["Co", "4c", 0.25, 0.25, 0.25], ["Rh", "4d", 0.75, 0.75, 0.75], ["Ga", "4b", 0.5, 0.5, 0.5]], "relaxed_in": "r²SCAN", "starting_structure": "a calculated one from the Open Quantum Materials Database"}, "ground_state": {"method": "r²SCAN", "program": "dft", "energy_above_hull_meV_per_atom": 82}, "notes_on_the_results": {"notes": ["By their coarse meshes of k-points, the list's energies can be several meV off.", "Spins are opposed in half of the Co–Co pairs at 4.24 Å and in all at 5.99 Å. The spins form alternating (111) layers, 3.5 Å apart.", "This is the lowest state found from six collinear starts. The list's distances and energies, per Co, are from rougher runs with fewer k-points, on the structure relaxed from parallel spins. With the two compared states relaxed and with the full k-points, this state lies 139 meV per Co below parallel spins. The list leaves out further states, from +45 up."]}}